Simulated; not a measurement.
{"formula": "LiIrCdH6", "space_group": "F-43m", "property": "orbital make-up of the electronic states", "method": {"name": "r²SCAN, with Löwdin's projections of the states", "program": "our DFT code", "known_error": "In our tests on 61 crystals, our DFT code and VASP agreed within 0.05 eV on a centre and 1 point on a share nine times in ten, but another choice of orbitals often changes a share by 10 to 60% of itself, and typically moves a centre by 0.1 eV, or by 0.3 for an early metal's d and 0.7 for a metal's p."}, "notes": ["Our DFT code projects the states on free atoms' orbitals, made orthogonal by Löwdin's method, and our own script averages over energy, so counts and shares are approximate.", "A shell's centre is the mean energy of the middle 80% of its filled states, over all its element's atoms, and its marks are the means around their 10% and 90% points. Its count includes its share of the bonds, so a formally empty shell has one too.", "In our tests against measurement (in arXiv:1505.05245 and arXiv:2007.11150), r²SCAN put the d states of Zn and Cd 1.6 to 3.2 eV too high.", "Energies are from the valence-band top, and states are counted down to −12 eV, or −17 for Cd 4d. A shell may have gaps between its marks, so its centre is a mean and needn't be a level. Weight in a distant band can pull a mark far out, and the centre too.", "The shares of the highest filled and the lowest empty state are means over any states that are degenerate with them. Those within 0.3 eV can differ, since a flatter band nearby can outweigh that state.", "The rest of the states lies in shells that aren't named, such as most elements' outer s, or in no orbital, as between the atoms. Most metals' empty p shells aren't projected on, so their neighbours' counts and shares take in part of that weight.", "These states are calculated without spin–orbit coupling, which would split Ir 5d.", "The remaining notes are on the crystal's structure and ground state.", "The gap in r²SCAN is typically 20 to 30% too narrow, by our tests."], "structure": {"cell": {"a": 6.787}, "sites": [["Li", "4a", 0, 0, 0], ["Ir", "4c", 0.25, 0.25, 0.25], ["Cd", "4b", 0.5, 0.5, 0.5], ["H", "24g", 0.0061, 0.25, 0.25]], "relaxed_in": "r²SCAN", "starting_structure": "a calculated one, made by putting other elements into a structure from the Materials Project or the Crystallography Open Database and relaxing it with the learned potential PET-OMat"}, "values": {"filled_shells": {"Ir 5d": {"electrons_per_atom": 8.2, "centre_eV": -1.81, "lower_mark_eV": -4.7, "upper_mark_eV": -0.4}, "Cd 4d": {"electrons_per_atom": 10.0, "centre_eV": -7.06, "lower_mark_eV": -7.4, "upper_mark_eV": -6.1}, "H 1s": {"electrons_per_atom": 1.3, "centre_eV": -2.97, "lower_mark_eV": -6.8, "upper_mark_eV": -0.3}}, "shares_within_0.3_eV_of_the_valence_band_top_percent": {"H 1s": 71, "Ir 5d": 22, "Cd 4d": 3, "the rest": 4}, "shares_within_0.3_eV_of_the_conduction_band_bottom_percent": {"H 1s": 45, "Ir 5d": 33, "the rest": 21}, "shares_of_the_highest_filled_state_percent": {"H 1s": 92, "Cd 4d": 4, "the rest": 5}, "shares_of_the_lowest_empty_state_percent": {"H 1s": 47, "Ir 5d": 38, "Cd 4d": 1, "the rest": 14}}, "ground_state": {"method": "r²SCAN", "program": "our DFT code", "energy_above_hull_meV_per_atom": 0, "magnetic_order": "none"}, "run_times": {"this_property": ["Our DFT code, r²SCAN single point with density of states (9 atoms, 7×7×7 k-mesh, 14×14×14 k-mesh for the density of states): 22 s on 4 vCPUs (Intel Xeon)."]}}